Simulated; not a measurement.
{"formula": "ZnV2O6", "space_group": "C2/m", "property": "Seebeck coefficient against doping and temperature", "of": {"carriers": "holes"}, "method": {"name": "Boltzmann equation at a constant relaxation time, on HSE06's bands with spin–orbit coupling, as our own script fitted them to its levels and r²SCAN's", "program": "The DFT code and BoltzTraP2 26.3.1", "known_error": "In our only tests with gaps over 1 eV in r²SCAN, on three oxides and TiCoSb, whose gaps reach 2.2 eV, it fell short of all 14 measured coefficients, typically by a third."}, "notes": ["BoltzTraP2 interpolated the bands from 393 k-points that symmetry leaves distinct, and misses further points near the edges by about 1 meV.", "Each mass is that of one parabolic band with as many holes and the same conductivity or Seebeck coefficient.", "The values without an axis are for grains of all orientations side by side. In so low a symmetry the axes are the conductivity's principal ones, which are found anew at each doping and temperature.", "While one sign of carrier conducts, the coefficient depends on how the relaxation time changes with energy, and not on its length. The second set of values has scattering in proportion to the density of states, which in doped crystals missed measurements by more, nearly always falling short, and sometimes had the wrong sign.", "Doping only moves the Fermi level in the static crystal's bands, which is crude at 10²¹ per cm³. Phonon drag and polarons are left out, and whether the crystal can be so doped or so heated isn't calculated.", "The remaining notes are on the crystal's structure and ground state.", "A measured crystal that otherwise matches it is reported with a distortion to a lower symmetry, which the calculated one lacks.", "In our tests on thirteen oxides of pentavalent V, the gap in r²SCAN was from 13% narrower than the measured one to 30% wider, and more often wider."], "caution": "Some of these results are doubtful; see the notes after them.", "structure": {"cell": {"a": 9.265, "b": 3.478, "c": 6.632, "beta": 110.34}, "sites": [["Zn", "2a", 0, 0, 0], ["V", "4i", 0.1959, 0, 0.6607], ["O", "4i", 0.0379, 0, 0.7276], ["O", "4i", 0.3059, 0, 0.4325], ["O", "4i", 0.3458, 0, 0.8888]], "relaxed_in": "r²SCAN", "starting_structure": "a calculated one from the Materials Project"}, "values": {"net_doping_per_cm3": [1e+18, 1e+19, 1e+20, 1e+21], "seebeck_coefficient_microvolt_per_K": {"300 K": [621, 423, 232, 81], "600 K": [713, 515, 319, 139], "900 K": [763, 565, 367, 178]}, "seebeck_coefficient_with_scattering_by_density_of_states_microvolt_per_K": {"300 K": [567, 369, 182, 45], "600 K": [656, 457, 262, 87], "900 K": [705, 506, 309, 121]}, "seebeck_coefficient_by_axis_microvolt_per_K": {"best conducting": {"300 K": [618, 420, 228, 76], "600 K": [704, 506, 310, 128], "900 K": [749, 551, 353, 162]}, "second": {"300 K": [622, 425, 233, 82], "600 K": [716, 518, 322, 143], "900 K": [767, 568, 371, 181]}, "third": {"300 K": [630, 432, 241, 94], "600 K": [735, 537, 342, 165], "900 K": [795, 597, 399, 212]}}, "conductivity_over_relaxation_time_1e18_per_ohm_m_s": {"300 K": [0.02, 0.2, 2.0, 18], "600 K": [0.018, 0.18, 1.8, 16], "900 K": [0.015, 0.15, 1.5, 14]}, "conductivity_over_relaxation_time_by_axis_1e18_per_ohm_m_s": {"best conducting": {"300 K": [0.031, 0.31, 3.1, 27], "600 K": [0.027, 0.27, 2.7, 23], "900 K": [0.022, 0.22, 2.2, 19]}, "second": {"300 K": [0.02, 0.2, 2.0, 18], "600 K": [0.018, 0.18, 1.8, 17], "900 K": [0.016, 0.16, 1.6, 15]}, "third": {"300 K": [0.0079, 0.079, 0.79, 8.1], "600 K": [0.008, 0.08, 0.8, 8.1], "900 K": [0.0078, 0.078, 0.78, 7.7]}}, "fermi_level_below_the_valence_band_top_eV": {"300 K": [-0.12, -0.06, 0.0, 0.12], "600 K": [-0.3, -0.18, -0.06, 0.1], "900 K": [-0.51, -0.33, -0.15, 0.06]}, "conductivity_mass_in_electron_masses": {"300 K": [1.4, 1.4, 1.4, 1.6], "600 K": [1.6, 1.6, 1.6, 1.8], "900 K": [1.9, 1.9, 1.9, 2.1]}, "seebeck_mass_in_electron_masses": {"300 K": [2.7, 2.7, 2.7, 2.8], "600 K": [2.7, 2.7, 2.7, 2.7], "900 K": [2.7, 2.7, 2.7, 2.6]}, "highest_power_factor_over_relaxation_time_1e10_W_per_m_K2_s": {"300 K": 13, "600 K": 31, "900 K": 44}, "doping_at_that_power_factor_per_cm3": {"300 K": 4e+20, "600 K": 8e+20, "900 K": 1e+21}, "seebeck_coefficient_at_that_power_factor_microvolt_per_K": {"300 K": 136, "600 K": 155, "900 K": 178}, "gap_of_these_bands_eV": 3.81}, "ground_state": {"method": "r²SCAN", "program": "dft", "energy_above_hull_meV_per_atom": 4, "magnetic_order": "none"}, "notes_on_the_results": {"notes": ["The bands are r²SCAN's, corrected by a fit to HSE06's own levels at 64 k-points. Near the edges the fit misses a point that is left out of it by about 3 meV, on average.", "The bands have a gap of 3.81 eV, against a gap of 2.62 eV in r²SCAN with spin–orbit coupling.", "Within 0.3 eV of their top, the valence bands have maxima at the zone-boundary point k = (0.5, 0.5, −0.5) (2 valleys). Here k is in the reciprocal axes of the conventional cell. Valleys with a barrier of under 15 meV between them count as one.", "The highest power factor is sought among the dopings of 10¹⁷ to 10²¹ per cm³ that give the coefficient the carriers' own sign, and leave the Fermi level within 0.5 eV of the gap. At 900 K it is still rising at one of those limits."]}, "run_times": {"this_property": ["r²SCAN+SOC single point with band energies, 5 runs (9 atoms, 108 k-points): from 16 s (bands at 13 k-points) to 59 s (bands at 134 k-points) on 16 vCPUs (AMD EPYC), summing to 2.9 min.", "Gaussian-process model of a hybrid's correction to the bands, 3 runs: 2 to 3 s each on 4 vCPUs (AMD EPYC), summing to 7 s.", "HSE06+SOC single point with band energies, 2 runs (9 atoms, 50 k-points, light settings): 3.4 min (bands at 20 k-points) and 9.8 min (bands at 26 k-points) on 16 vCPUs (AMD EPYC).", "BoltzTraP2, band interpolation and Boltzmann transport (9 atoms, 10 bands, 393 irreducible k-points): 6 s on 4 vCPUs (AMD EPYC).", "BoltzTraP2, band interpolation and search for valleys (9 atoms, 10 bands, 393 irreducible k-points): 2 s on 4 vCPUs (AMD EPYC).", "Together these used 4.3 vCPU-hours."]}}